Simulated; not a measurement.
{"defect": "a dangling bond on N, backed by two Si", "passivant": "Se in place of the N", "place": "3.3 Å into the amorphous Si₃N₄ from interface 1, the metal face, (0001), of Al₀.₂₅Ga₀.₇₅N under Si₃N₄", "stack": "Si₃N₄ on the polar faces of Al₀.₂₅Ga₀.₇₅N", "series": ["one dangling bond's passivants (at H170, a dangling bond on N, backed by two Si) in a stack of Si₃N₄ on the polar faces of Al₀.₂₅Ga₀.₇₅N, by the passivant", "Se in place of the N on the dangling bonds in a stack of Si₃N₄ on the polar faces of Al₀.₂₅Ga₀.₇₅N"], "model": "The clean cell has 292 atoms and is 11.5 × 11.5 Å in the plane. It repeats 12 Å of Al₀.₂₅Ga₀.₇₅N and 11 Å of amorphous Si₃N₄, with no vacuum. In the plane the Al₀.₂₅Ga₀.₇₅N has r²SCAN's lattice constant of GaN (a = 3.184 Å). About a quarter of each plane's cations are Al, at random, but its band edges are an ordered alloy's. The film is one small network of about 3.0 g/cm³, which stands in for the glass. 10% of its atoms are H, which its band edges and permittivity leave out. Interface 1 has ten Ga–N and three Al–N bonds to the film. Interface 2 has seven N–Si bonds to the film, with three threefold N atoms left unbonded to it. Both faces' bonding was chosen by counting electrons, to fill every bond and to offset the crystal's polarisation. In r²SCAN the highest filled level, which lies mostly on N in the film, is 0.5 eV over the channel's valence edge. The cell has one twofold N atom, five fourfold N atoms and one fivefold Si atom. The cell has the bonds of a model of Si₃N₄ on the polar faces of GaN. That is one of 48 networks that were annealed by switching bonds under a model of springs, with 21 H atoms on chosen sorts of site. The learned potential PET-MAD relaxed the lowest, and r²SCAN chose among eight for a low energy, a clean gap, a small field in the channel and a usual density. The cell was aged until 47 anneals and pushes with PET-MAD proposed nothing that r²SCAN put 0.01 eV lower. r²SCAN then relaxed its atoms and its period. A real interface has many local structures, and this is only one.", "method": "Plane-wave PAW DFT in our DFT code, with waves that fade out about a cutoff of 510 eV and end at 561, the one k-point (¼, ¼, ¼) and 0.01 eV of Gaussian smearing. The meta-GGA r²SCAN and the screened hybrid HSE06 each relaxed all the atoms, at a fixed lattice. The learned potential PET-MAD, which knows no charge, relaxed 20 starts of the bare defect and 15 with the passivant, and proposed their forms. Rough neutral single points, and then the relaxed states' orbitals, suggested which charges could be stable with the Fermi level between about 0.3 and 5.0 eV on HSE06's scale below. No charge past ±4 was tried, nor past ±2 in a cell that differs from the clean one only by an O atom or an added H. r²SCAN relaxed the likeliest forms, and any that were built by rule, with the charge +1, 0 or −1 when bare and +4, +3, +2, +1, 0, −1 or −2 with the passivant. HSE06 relaxed the lowest of them, and further starts. Each charge's lowest state was then solved again with a free spin and a search for lower electronic states. A charge counts only if it stays at the defect, and its periodic images are removed by this study's own solution of Komsa and Pasquarello's model for layered dielectrics. The single points are only of the charges that HSE06 holds. So small a cell can't show a shallow level. A layer's band edges are calculated apart, in the same functional on a k-mesh, and lined up by the potential at its inner atoms. They are the bulk material's, and lack a thin layer's confinement, though a monolayer's are those of the lone sheet. A crystal's have r²SCAN's shift from spin–orbit coupling, which nothing else has, and a glass's lie in the tails of its bands. No energy has vibrations or temperature.", "known_errors": "Against 10 measured activation energies of H₂'s reaction with dangling bonds and of the H's loss, with zero-point terms, HSE06 was 0.35 eV off on average (16% of their size). That missed our marks, but beat predicting no change between like cases. The others' mean misses were: HISS 0.36 eV (17%), r²SCAN 0.39 eV (18%). At the Si and Ge of a channel, its barriers counted from H₂ in the gas were on average 0.33 eV too low (21%), and its energies to free an H atom 0.48 eV too high (18%). Some of the measured barriers count from H₂ dissolved in the oxide, which could move that first error by 0.1 eV (6%) either way. Those are all in Si, SiGe, SiC or SiO₂, and no other material's, passivant's or step's energy was checked. r²SCAN's anharmonic X–H stretches were on average 2.6% from 12 measured ones, some of them on free surfaces. That failed our check, as it did no better between like cases than predicting no change. Against 10 measured levels of dangling bonds at Si and SiC under SiO₂, HSE06 was 0.58 eV off on average (28% of the gap). That failed our check, as it did no better between like cases than predicting no change. On Si its +1/0 levels were on average 0.31 eV too low (28%), and its 0/−1 levels 0.13 eV too high (12%). On SiC those of a C adatom over a second-layer C, which may not be the measured centre, were 2.01 eV too high (62%). On the hollow site, which was tried afterwards, its +1/0 level was 0.43 eV too low (13%), and its 0/−1 level 0.92 eV too high (28%). Against 46 measured levels of main-group defects in bulk crystals, placed in the middle of such stacks' channels, HSE06 gave a value for 43, and was 0.13 eV off on average (7% of the gap). That missed our marks, but beat predicting no change between like cases. Against 24 measured levels of transition metals placed likewise, HSE06 was 0.18 eV off on average (13% of the gap). That passed our check. Against 9 measured levels in insulators, which are less surely assigned, HSE06 gave a value for 7, and was 0.54 eV off on average (8% of the insulator's calculated gap), mostly too low. That missed our marks, but beat predicting no change between like cases. Against 36 measured valence offsets at insulators, HSE06 was 0.73 eV off on average (36% of their size), mostly too low. That missed our marks, but beat predicting no change between like cases. HSE06's isotropic hyperfine couplings were a median of 22% from 9 measured ones. That missed our marks, but beat predicting no change between like cases. This stack's HSE06 barrier for holes from Al₀.₂₅Ga₀.₇₅N into amorphous Si₃N₄, at its (0001) face, is 0.83 eV (19% of the latter layer's calculated gap) under one laboratory's measurement. This stack's HSE06 barrier for electrons from Al₀.₂₅Ga₀.₇₅N into amorphous Si₃N₄, at its (0001) face, is 0.70 eV (94%) over one laboratory's measurement. At the nitride's K centre (a dangling bond on Si with three N behind it), HSE06 had the neutral's spin on that Si, as measured, at 6 of 6 sites, and the measured negative U at 2 of 6 sites (with no value at 1). The mean of its two levels was 1.22 eV too low (27% of the gap). This is no independent check. A 4×4 k-mesh moved r²SCAN's formation energies of seven defects by up to 0.03 eV (about 1%) in a stack on Si that is 12 Å wide, and a Si vacancy's by 0.18 eV (about 5%) in one of 11 Å. The search for forms had one round unless the method says two, and it can miss a lower one, above all in a glass. After one round, a harder search put some charge over 0.1 eV lower in r²SCAN in 18 of 70 random defects, by 0.55 eV on average (19% of those formation energies) and up to 1.3. After two, a third round did so in 8 of 50 others, by 0.47 eV on average (23% of those formation energies) and up to 1.0. A state with fewer than two unpaired electrons had our DFT code's light search for lower electronic states, and its standard one lowered none of 180 such states. In 139 defects, VASP's r²SCAN levels on the same structures differed by 0.02 eV on average (0.8% of the first layer's HSE06 gap). In 73 cases drawn at random, a wider search from another seed found a passivated form over 0.1 eV lower in r²SCAN for 21, by up to 3.44 eV (74% of its binding energy). In 69 cases, VASP's r²SCAN binding energy on the same structures differed by 0.03 eV on average (0.5%).", "notes": ["Where a charge has rebonded, that goes into its binding and reaction energies too.", "In HSE06 the valence band of amorphous Si₃N₄ reaches into the gap of Al₀.₂₅Ga₀.₇₅N, to 0.60 eV, so a level or a Fermi level under that lies in that band.", "Bare: In HSE06's charge −1 every held start rebonded, so that the defect left the site at which it was made, or spread into the glass. A level to a charge that stayed includes that rearrangement, which needn't be undone when the carrier returns.", "Bare: A level within about 1 eV of an edge of amorphous Si₃N₄ may be that of a carrier which the glass traps by itself, beside the defect.", "With the passivant: In HSE06 these atoms have left their sites in the clean stack, by up to 1.6 Å: in charge −1 and −2, Se293. The energies and levels of such a charge include that rearrangement.", "With the passivant: A level within about 1 eV of an edge of amorphous Si₃N₄ may be that of a carrier which the glass traps by itself, beside the defect.", "With the passivant: At a level outside the gap of Al₀.₂₅Ga₀.₇₅N, one of the two charges would in time give its carrier to those bands. It stays at the defect here, since this thin cell's gap is wider or its own atoms hold it."], "conventions": "Edges, levels and orbitals count from each functional's own valence edge of Al₀.₂₅Ga₀.₇₅N, where that layer comes nearest to the bare defect. A built-in field makes that edge vary with depth, which moves any energy that changes the charge. A binding energy is what it takes to remove the passivant, and a reaction energy is negative where passivation gives energy off. A solid element has its r²SCAN structure, a dense k-mesh, and no spin unless it's Cr, Mn, Fe, Co or Ni. An energy at an edge or at mid-gap has the Fermi level there in Al₀.₂₅Ga₀.₇₅N, and each defect in its lowest held charge. Atoms keep their numbers in the clean stack, added ones follow those, and z runs across the layers. Each near atom is at its periodic image nearest the defect, so a bond may cross the cell's edge. An IAO charge is an atom's charge in our DFT code's intrinsic atomic orbitals.", "band_edges_eV": {"HSE06": {"Al₀.₂₅Ga₀.₇₅N": {"valence": 0.0, "conduction": 3.72}, "amorphous Si₃N₄": {"valence": 0.6, "conduction": 5.05}}, "HISS": {"Al₀.₂₅Ga₀.₇₅N": {"valence": 0.0, "conduction": 4.6}, "amorphous Si₃N₄": {"valence": 0.54, "conduction": 5.82}}, "TASK": {"Al₀.₂₅Ga₀.₇₅N": {"valence": 0.0, "conduction": 3.68}, "amorphous Si₃N₄": {"valence": 0.68, "conduction": 5.19}}, "r²SCAN": {"Al₀.₂₅Ga₀.₇₅N": {"valence": 0.0, "conduction": 2.9}, "amorphous Si₃N₄": {"valence": 0.68, "conduction": 4.23}}, "G₀W₀ from HSE06, in the bulk crystal, on HSE06's scale, with no like correction to the defect's levels": {"known_error": "G₀W₀'s edges aren't shown to be better than the hybrids'. It has no vertex terms or vibrations, its gap of Si is 1.41 eV, or 26% over the 1.12 measured at room temperature, and a start from r²SCAN made seven crystals' gaps 6 to 15% narrower.", "Al₀.₂₅Ga₀.₇₅N": {"valence": -0.83, "conduction": 3.66}}}, "reaction_energy_at_mid-gap_eV": {"exchanging atoms with trigonal Se and N₂ molecules": {"HSE06": 0.71, "HISS": 0.87, "r²SCAN": 0.98}}, "effect on the gap of Al₀.₂₅Ga₀.₇₅N": {"bare, it has a deep level in the gap, with a charge that has rebonded; with the passivant, it is neutral across the gap, apart from carriers that the stack's own atoms trap beside it": ["HSE06", "r²SCAN"], "bare, it has a deep level in the gap, with a charge that has rebonded; with the passivant, it has a deep level in the gap, apart from carriers that the stack's own atoms trap beside it": ["HISS", "TASK"]}, "lowest_held_charges_as_the_Fermi_level_rises_through_that_gap": {"bare": {"HSE06": ["+1", "0", "−1"], "HISS": ["+1", "0", "−1"], "TASK": ["0", "−1"], "r²SCAN": ["0", "−1"]}, "passivated": {"HSE06": ["+2 (with carriers in a trap beside the site)", "0"], "HISS": ["+2 (with carriers in a trap beside the site)", "0", "−2"], "TASK": ["+2 (with carriers in a trap beside the site)", "+1 (with carriers in a trap beside the site)", "0", "−2"], "r²SCAN": ["+1 (with carriers in a trap beside the site)", "0"]}}, "charge_transition_levels_eV": {"bare": {"+1/0": {"HSE06": 0.29, "HISS": 0.49, "TASK": -0.43}, "0/−1": {"HSE06": 0.91, "HISS": 1.28, "TASK": 0.29, "r²SCAN": 0.44}}, "passivated": {"+2/+1, which are never the lowest together in HSE06, with carriers in a trap beside the site": {"HSE06": 1.1, "HISS": 1.41, "TASK": 0.4}, "+1/0, which are never the lowest together in HSE06, with carriers in a trap beside the site": {"HSE06": 0.92, "HISS": 1.16, "TASK": 0.43, "r²SCAN": 0.53}, "0/−1, which are never the lowest together in HSE06": {"HSE06": 3.89, "HISS": 4.45, "TASK": 3.66, "r²SCAN": 3.23}, "0/−2": {"HSE06": 3.8, "HISS": 4.34, "TASK": 3.56, "r²SCAN": 3.2}, "−1/−2, which are never the lowest together in HSE06": {"HSE06": 3.71, "HISS": 4.23, "TASK": 3.46, "r²SCAN": 3.18}}}, "agreement_of_the_functionals": {"all_give_the_reaction_with_the_elements_one_sign": true}, "bare_at_mid-gap_in_HSE06": [{"charge": "−1", "net_spin_moment_mu_B": 0, "atoms": [{"atom": "N169", "bonds_angstrom": {"Si208": 1.707, "Si199": 1.715, "Si231": 1.803}, "bond_angles_degrees": [88.9, 89.0, 110.6], "iao_charge": -1.14, "iao_charge_in_the_clean_stack": -1.04}, {"atom": "N155", "bonds_angstrom": {"H156": 1.025, "Si215": 1.686, "Ga150": 1.922}, "bond_angles_degrees": [112.3, 112.8, 133.9], "iao_charge": -0.98, "iao_charge_in_the_clean_stack": -0.91}, {"atom": "Si231", "bonds_angstrom": {"N278": 1.698, "N266": 1.722, "N280": 1.755, "N169": 1.803}, "bond_angles_degrees": [87.0, 88.6, 113.6, 114.1, 122.3, 127.6], "iao_charge": 1.47, "iao_charge_in_the_clean_stack": 1.49}], "new_bonds_angstrom": {"N169–Si231": 1.8}, "broken_bonds_angstrom": {"N155–Si231": 3.08}, "largest_move_of_a_host_atom_angstrom": {"within 5 Å": 0.77, "beyond": 0.16}, "included_correction_for_periodic_images_eV": 0.11}], "passivated_in_HSE06": [{"charge": "+2", "net_spin_moment_mu_B": 0, "atoms": [{"atom": "Se293", "bonds_angstrom": {"Si208": 2.222, "Si199": 2.318}, "bond_angles_degrees": [79.0], "iao_charge": -0.32}, {"atom": "Si215", "bonds_angstrom": {"N289": 1.679, "N272": 1.759, "N155": 1.826, "N238": 1.904}, "bond_angles_degrees": [92.7, 100.4, 107.3, 113.3, 121.6, 123.1], "iao_charge": 1.46, "iao_charge_in_the_clean_stack": 1.48}, {"atom": "N278", "bonds_angstrom": {"N272": 1.568, "Si231": 1.772, "Si201": 1.78}, "bond_angles_degrees": [68.6, 113.8, 159.4], "iao_charge": -0.77, "iao_charge_in_the_clean_stack": -1.15}], "new_bonds_angstrom": {"H160–Si201": 1.58, "Si199–Se293": 2.32, "Si208–Se293": 2.22, "Si215–N238": 1.9, "N272–N278": 1.57}, "broken_bonds_angstrom": {"Si215–N278": 2.39}, "largest_move_of_a_host_atom_angstrom": {"within 5 Å": 0.65, "beyond": 0.88}, "localised_orbitals": [{"eV": -0.2, "spin": "both", "filling": 1.0, "share_on_the_near_atoms": 0.52, "largest_shares": {"Se293": 0.3, "N266": 0.06}}], "included_correction_for_periodic_images_eV": 0.28}, {"charge": "+1", "net_spin_moment_mu_B": 1, "atoms": [{"atom": "Se293", "bonds_angstrom": {"Si208": 2.225, "Si199": 2.303}, "bond_angles_degrees": [80.1], "iao_charge": -0.3}, {"atom": "N278", "bonds_angstrom": {"Si231": 1.769, "Si215": 1.785, "Si201": 1.944}, "bond_angles_degrees": [90.0, 90.9, 141.8], "iao_charge": -0.93, "iao_charge_in_the_clean_stack": -1.15}, {"atom": "N272", "bonds_angstrom": {"Si215": 1.711, "Si201": 1.772, "Ga139": 1.9}, "bond_angles_degrees": [99.5, 121.4, 125.6], "iao_charge": -0.91, "iao_charge_in_the_clean_stack": -1.07}], "new_bonds_angstrom": {"H160–Si201": 1.71, "Si199–Se293": 2.3, "Si208–Se293": 2.23}, "largest_move_of_a_host_atom_angstrom": {"within 5 Å": 0.42, "beyond": 0.29}, "hirshfeld_spins": {"N278": 0.42, "N272": 0.36}, "hyperfine_couplings_MHz": [{"atom": "N278", "isotope": "N-14", "isotropic": 16.4, "principal_values": [-9.2, -8.7, 67.1]}, {"atom": "Se293", "isotope": "Se-77", "isotropic": 13.1, "principal_values": [-13.4, -13.0, 65.6]}, {"atom": "N272", "isotope": "N-14", "isotropic": 12.9, "principal_values": [-9.5, -9.3, 57.3]}, {"atom": "Si215", "isotope": "Si-29", "isotropic": 34.4, "principal_values": [31.1, 35.4, 36.7]}], "localised_orbitals": [{"eV": 1.78, "spin": "down", "filling": 0.0, "share_on_the_near_atoms": 0.5, "largest_shares": {"N278": 0.38, "N272": 0.34}}], "included_correction_for_periodic_images_eV": 0.07}, {"charge": "0", "net_spin_moment_mu_B": 0, "atoms": [{"atom": "Se293", "bonds_angstrom": {"Si208": 2.212, "Si199": 2.294}, "bond_angles_degrees": [80.3], "iao_charge": -0.33}], "new_bonds_angstrom": {"Si199–Se293": 2.29, "Si208–Se293": 2.21}, "largest_move_of_a_host_atom_angstrom": {"within 5 Å": 0.09, "beyond": 0.05}, "localised_orbitals": [{"eV": 0.6, "spin": "both", "filling": 1.0, "share_on_the_near_atoms": 0.68, "largest_shares": {"Se293": 0.38, "N278": 0.07, "N287": 0.06}}], "included_correction_for_periodic_images_eV": 0.0, "near_atoms_angstrom": {"Se293": [0.0, 0.0, 0.0], "Si208": [0.6, 0.23, -2.12], "Si199": [2.11, -0.91, 0.09], "H158": [-1.98, -0.95, -2.02], "Si231": [0.33, -2.6, -1.43], "H166": [-1.68, 1.75, 1.75], "N264": [2.6, -0.1, 1.5], "N243": [-0.43, 1.46, -2.58], "N280": [1.61, -2.52, -0.24], "N266": [0.46, -1.41, -2.64], "N287": [0.93, 2.13, 2.01], "Si165": [-0.54, 1.68, 2.68], "H178": [-2.1, -2.28, 0.92], "N257": [-0.12, 0.12, 3.25], "N278": [-1.25, -2.97, -0.87], "Si210": [1.58, -0.41, 2.94], "H180": [0.23, -2.15, 2.6]}}, {"charge": "−1", "net_spin_moment_mu_B": 1, "atoms": [{"atom": "Se293", "bonds_angstrom": {"Si208": 2.309, "Si199": 2.565}, "bond_angles_degrees": [59.8], "iao_charge": -0.49}], "new_bonds_angstrom": {"Si199–Si208": 2.44, "Si199–Se293": 2.56, "Si208–Se293": 2.31}, "largest_move_of_a_host_atom_angstrom": {"within 5 Å": 0.29, "beyond": 0.06}, "hirshfeld_spins": {"Se293": 0.32, "Si199": 0.22, "Si208": 0.13, "N151": 0.06}, "hyperfine_couplings_MHz": [{"atom": "Si199", "isotope": "Si-29", "isotropic": -388.3, "principal_values": [-451.0, -359.5, -354.6]}, {"atom": "Se293", "isotope": "Se-77", "isotropic": 0.4, "principal_values": [-183.3, -180.9, 365.6]}, {"atom": "Si208", "isotope": "Si-29", "isotropic": -24.4, "principal_values": [-49.4, -13.8, -10.1]}, {"atom": "N185", "isotope": "N-14", "isotropic": 19.7, "principal_values": [16.7, 17.0, 25.4]}], "localised_orbitals": [{"eV": 1.39, "spin": "down", "filling": 1.0, "share_on_the_near_atoms": 0.83, "largest_shares": {"Se293": 0.4, "N243": 0.18, "N264": 0.07}}, {"eV": 1.42, "spin": "up", "filling": 1.0, "share_on_the_near_atoms": 0.86, "largest_shares": {"Se293": 0.55}}, {"eV": 1.54, "spin": "down", "filling": 1.0, "share_on_the_near_atoms": 0.87, "largest_shares": {"Se293": 0.56}}, {"eV": 2.7, "spin": "up", "filling": 1.0, "share_on_the_near_atoms": 0.74, "largest_shares": {"Se293": 0.31, "Si199": 0.2, "Si208": 0.12, "N151": 0.06}}], "included_correction_for_periodic_images_eV": 0.13}, {"charge": "−2", "net_spin_moment_mu_B": 0, "atoms": [{"atom": "Se293", "bonds_angstrom": {"Si208": 2.344}, "iao_charge": -0.75}], "new_bonds_angstrom": {"Si199–Si208": 2.26, "Si208–Se293": 2.34}, "largest_move_of_a_host_atom_angstrom": {"within 5 Å": 0.41, "beyond": 0.11}, "localised_orbitals": [{"eV": 2.25, "spin": "both", "filling": 1.0, "share_on_the_near_atoms": 0.83, "largest_shares": {"Se293": 0.48}}, {"eV": 2.48, "spin": "both", "filling": 1.0, "share_on_the_near_atoms": 0.88, "largest_shares": {"Se293": 0.57}}, {"eV": 3.13, "spin": "both", "filling": 1.0, "share_on_the_near_atoms": 0.77, "largest_shares": {"Se293": 0.37, "Si199": 0.14, "Si208": 0.1, "N151": 0.06}}], "included_correction_for_periodic_images_eV": 0.48}], "charges_tried_and_not_held_with_the_passivant": {"HSE06": {"+3": "the charge or a change of bonds went elsewhere in the stack"}, "r²SCAN": {"+4": "a hole lay in the stack's own filled states, wholly or in part", "+3": "a hole lay in the stack's own filled states, wholly or in part", "+2": "a hole lay in the stack's own filled states, wholly or in part"}}, "run_times": ["r²SCAN relaxation in our DFT code, 6 runs (291 to 292 atoms): 58 to 220 s each on 16 vCPUs (AMD EPYC).", "search of the defect's forms with the learned potential PET-MAD, 2 runs (291 atoms): 353 to 745 s each on 16 vCPUs (AMD EPYC, Intel Xeon).", "r²SCAN single point with a search for lower states in our DFT code, 5 runs (291 to 292 atoms): 110 to 576 s each on 16 vCPUs (AMD EPYC).", "r²SCAN rough single points on the proposed forms in our DFT code, 3 runs (291 atoms): 67 to 178 s each on 16 vCPUs (AMD EPYC, Intel Xeon 6975P-C).", "HSE06 relaxation in our DFT code (292 atoms): 342 s on 16 vCPUs (AMD EPYC).", "HSE06 single point with a search for lower states in our DFT code, 4 runs (291 to 292 atoms): 37 to 41 s each on one H200.", "HSE06 relaxation in our DFT code, 2 runs (291 atoms): 26 to 42 s each on one H200.", "HSE06 relaxation in our DFT code, 8 runs (291 atoms): 17 to 85 s each on one H100.", "HISS single point with a search for lower states in our DFT code, 4 runs (291 to 292 atoms): 50 to 59 s each on one H200.", "TASK single point with a search for lower states in our DFT code, 4 runs (291 to 292 atoms): 134 to 180 s each on 16 vCPUs (AMD EPYC).", "r²SCAN relaxation in our DFT code, 16 runs (291 to 292 atoms): 15 to 51 s each on one H100.", "r²SCAN single point with a search for lower states in our DFT code, 4 runs (291 atoms): 15 to 20 s each on one H100.", "HSE06 single point with a search for lower states in our DFT code, 5 runs (291 atoms): 42 to 46 s each on one H100.", "HISS single point with a search for lower states in our DFT code, 5 runs (291 atoms): 55 to 83 s each on one H100.", "TASK single point with a search for lower states in our DFT code, 5 runs (291 atoms): 13 to 17 s each on one H100."]}